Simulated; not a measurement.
{"formula": "Rb3PaNp3S8", "space_group": "R-3m", "property": "relaxed structure and formation energy", "method": {"name": "r²SCAN+rVV10", "program": "dft", "known_error": "On compounds of Pa to Cm in our tests, with or without rVV10, it missed over 50 measured formation enthalpies by 0.07 to 0.08 eV per atom and 147 volumes by 2.2% on average."}, "notes": ["A learned potential took the relaxation's first steps, and DFT finished it. No distortion of lower symmetry was looked for, except any that an order of spins or orbitals brings, so the crystal may be unstable against one.", "The values with spin–orbit coupling rest on a further run, with no atom moved and the spins started along c. All the others leave it out. With Pa to Cm we haven't tested the coupling's effect on the formation energy against measurement, and it can differ much between functionals and between programs.", "The hull is built from a list of measured and predicted phases of these elements, in the same method. Most of those were relaxed by a learned potential and then loosely by DFT, which in a few left the potential's cell as it was.", "In our tests the cohesive energies of Th to Cm missed by up to 1 eV per atom.", "A label such as S1 counts that element's sites, in the structure's order.", "The formation energy is relative to bcc Rb, tetragonal Pa, α-Np and orthorhombic S₈.", "Our list of phases has no other structure of this formula, so none was compared.", "Few compounds of Pa have been made, so a missing competing phase is likelier than usual.", "A partly filled 5f shell has several states in r²SCAN, and a calculation can end in one that is up to 0.1 eV per atom above the lowest, with another gap and another ranking of the magnetic orders.", "The moments on protactinium and neptunium are the spins alone, without the orbital moment, which opposes the spin and is usually as large or larger. The real moments on protactinium and neptunium, and their order, may be quite different, or they may vanish.", "Protactinium and neptunium have no stable isotopes, so this crystal is radioactive.", "Its two gaps alone don't show whether spin–orbit coupling has inverted the bands.", "With spin–orbit coupling a gap in r²SCAN+rVV10 is usually too narrow, unless the bands are inverted, so it needn't be nearer the real one than the gap without.", "r²SCAN+rVV10 can choose the wrong magnetic order, or give one to a crystal that really has none."], "caution": "Some of these results are doubtful; see the notes after them.", "values": {"formation_energy_eV_per_atom": -1.922, "energy_above_hull_meV_per_atom": 12, "cohesive_energy_eV_per_atom": 5.17, "band_gap_eV": 0.29, "gap_is_direct": true, "least_direct_gap_eV": 0.29, "density_g_per_cm3": 5.32, "volume_Å3_per_atom": 30.3, "magnetic_order": "ferromagnetic", "kind_of_order_is_decided_in_this_method": false, "net_moment_μB_per_formula_unit": 13.0, "formation_energy_with_spin_orbit_eV_per_atom": -1.883, "band_gap_with_spin_orbit_eV": 0.14, "dimensions_of_bonding": 3, "is_polar": false, "nearest_neighbours_Å": {"Pa–S": 2.75, "Np–S": 2.82, "Rb–S": 3.35}, "neighbours": {"Rb": "6 S at 3.35 Å [RbS₆ octahedron, angles 74 to 106°]", "Pa": "6 S at 2.75 Å [PaS₆ octahedron, angles 86 to 94°]", "Np": "6 S (2 at 2.82 and 4 at 2.83 Å) [NpS₆ octahedron, angles 83 to 97°]", "S1": "3 Np at 2.82 Å and 3 Rb at 3.35 Å", "S2": "1 Pa at 2.75 Å, 2 Np at 2.83 Å and 2 Rb at 3.35 Å"}, "lowest_mixture_of_other_formulas": [{"formula": "RbNpS2", "space_group": "R-3m", "share_of_atoms": 0.622, "formation_energy_eV_per_atom": -1.922, "structure_is_from": "Alexandria"}, {"formula": "Rb2Pa2S5", "space_group": "Cmce", "share_of_atoms": 0.2, "formation_energy_eV_per_atom": -1.844, "structure_is_from": "Alexandria"}, {"formula": "PaNp2S5", "space_group": "Pnma", "share_of_atoms": 0.178, "formation_energy_eV_per_atom": -2.08, "structure_is_from": "Alexandria"}], "energy_above_that_mixture_meV_per_atom": 12}, "structure": {"cell": {"a": 8.267, "c": 23.036}, "sites": [["Rb", "9d", 0.5, 0, 0.5], ["Pa", "3a", 0, 0, 0], ["Np", "9e", 0.5, 0, 0], ["S", "6c", 0, 0, 0.2684], ["S", "18h", 0.1627, 0.8373, 0.0636]], "relaxed_in": "r²SCAN+rVV10", "before_relaxation": {"source": "a calculated one from the Alexandria database", "space_group": "R-3m", "cell": {"a": 8.143, "c": 23.449}, "sites": [["Rb", "9d", 0.5, 0, 0.5], ["Pa", "3a", 0, 0, 0], ["Np", "9e", 0.5, 0, 0], ["S", "6c", 0, 0, 0.2707], ["S", "18h", 0.1629, 0.8371, 0.0622]]}}, "notes_on_the_results": {"notes": ["Through its 6 S, Pa shares edges with 6 Np. Through its 6 S, Np shares edges with 2 Pa and 4 Np. That count leaves out Rb.", "The magnetic order is undecided, since the lowest states are too close to rank with confidence.", "The gap depends on the order: in r²SCAN+rVV10 and on the same k-points, another state, with opposed spins and no net moment, has a gap that is 0.12 eV wider.", "The band gap is direct, at Γ. Both edges of the gap belong to the majority spin. The valence bands are as high at a point near k = (0.32, 0.31, 0.11), to within 0.01 eV. r²SCAN puts the filled 5f levels of protactinium and neptunium too high and the empty ones too low, so the real gap may be much wider than r²SCAN's. Here k is in the reciprocal axes of the conventional cell.", "A run with spin–orbit coupling can settle in several states, so it was started both afresh and from the saved density of a run without the coupling. The start from the density gives the values with the coupling, since it ended 106 meV per Pa or Np atom below the fresh start, which had a gap of 0.20 eV. These starts can't rule out a still lower state. Each run that read the density was on the DFT code, and its time includes a repeat of the run that saved it."]}, "run_times": {"relaxation_and_ground_state": ["The learned potential PET-OMat, first guess at the structure, which DFT may not use (15 atoms): 11 s on 4 vCPUs (AMD EPYC).", "r²SCAN+rVV10 single point, 3 runs (15 atoms, spin-polarised): from 1.8 min (50 k-points, light settings) to 10 min (25 k-points) on 4 vCPUs (Intel Xeon), summing to 14 min.", "r²SCAN+rVV10 single point, 16 runs (spin-polarised): from 33 s (15 atoms, 4×4×4 k-mesh, light settings) to 12 min (30 atoms, 49 k-points) on 16 vCPUs, summing to 72 min.", "r²SCAN+rVV10 relaxation, with its SCF unconverged, 2 runs (15 atoms, spin-polarised): 2.6 min (108 k-points) and 5.4 min (98 k-points) on 16 vCPUs (AMD EPYC).", "r²SCAN+rVV10 relaxation, 2 runs (15 atoms, spin-polarised): 8.7 min (98 k-points, 2 steps) and 17 min (108 k-points, 7 steps) on 16 vCPUs (Intel Xeon).", "r²SCAN+rVV10 single point, with its SCF unconverged (15 atoms, 50 k-points, spin-polarised, light settings): 5.6 min on 16 vCPUs (Intel Xeon).", "r²SCAN+rVV10 single point with band energies, 3 runs (15 atoms, spin-polarised): from 5.5 min (98 k-points, bands at 18 k-points) to 7.2 min (98 k-points, bands at 52 k-points) on 16 vCPUs (Intel Xeon), summing to 18 min.", "r²SCAN+rVV10+SOC single point with band energies, 2 runs (15 atoms, 3×3×3 k-mesh): 8.3 min (bands at 11 k-points) and 9.4 min (with a search for the band edges over many further k-points) on 16 vCPUs (Intel Xeon).", "r²SCAN+rVV10+SOC single point with band energies, 2 runs (15 atoms, 3×3×3 k-mesh): 19 min (bands at 11 k-points) and 64 min (with a search for the band edges over many further k-points) on 4 vCPUs (Intel Xeon).", "Together these used 46 vCPU-hours."]}}